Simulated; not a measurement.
{"formula": "Cr2Fe21B6", "space_group": "Fm-3m", "property": "magnetic ground state among collinear orders", "method": {"name": "r²SCAN", "program": "dft", "known_error": "On metals of V to Ni other than oxides and halides in our tests, it told rightly whether a magnet has a net moment or is an antiferromagnet in 82 of 96, made strong magnets' net moments 14% too large on average, and gave moments to 13 of 22 that have no magnetic order. Its competing phases and elements may have used any of our builds. Put on one zero, their energies agreed within 0.13 meV per atom in nine of ten, but about one magnetic run in fifty ended in another state."}, "notes": ["The moments are spins alone, and a site's is that within a sphere whose radius is about 0.4 of its atom's shortest bond.", "A label such as Fe1 counts that element's sites, in the structure's order.", "Moments that are too large can reverse the polarisation's sign, as they do in iron.", "r²SCAN puts the magnetic metals Cr, Fe and Co too low in energy beside many of their compounds, so one that has been made can seem unstable, most of all where that element is among its competing phases.", "In our tests r²SCAN made most magnetic metals' net moments too large, a few by over half. A weak moment can be several times too large, and even a large one may not be real."], "caution": "Some of these results are doubtful; see the notes after them.", "values": {"magnetic_order": "ferrimagnetic", "kind_of_order_is_decided_in_this_method": true, "net_moment_μB_per_formula_unit": 44.22, "magnetisation_T": 1.7, "site_moments_μB": {"Cr": -3.02, "Fe1": 3.14, "Fe2": 2.31, "Fe3": 2.58, "B": -0.2}, "spin_polarisation_at_fermi_level_percent": -19, "list_of_orders": [{"order": "the ground state's order (spins opposed in none of the Fe3–Fe3 pairs at 2.37 Å, all of the Cr–Fe2 pairs at 2.47 Å, none of the Fe1–Fe3 pairs at 2.59 Å and none of the Fe3–Fe3 pairs at 2.59 Å)", "energy_meV_per_magnetic_atom": 0}, {"order": "spins opposed in none of the Fe3–Fe3 pairs at 2.37 Å, all of the Cr–Fe2 pairs at 2.47 Å, all of the Fe1–Fe3 pairs at 2.59 Å and none of the Fe3–Fe3 pairs at 2.59 Å", "energy_meV_per_magnetic_atom": 44}, {"order": "spins opposed in none of the Fe3–Fe3 pairs at 2.37 Å, all of the Cr–Fe2 pairs at 2.47 Å, 1/6 of the Fe1–Fe3 pairs at 2.59 Å and 1/3 of the Fe3–Fe3 pairs at 2.59 Å", "energy_meV_per_magnetic_atom": 71}, {"order": "spins opposed in all of the Fe3–Fe3 pairs at 2.37 Å, all of the Cr–Fe2 pairs at 2.47 Å, half of the Fe1–Fe3 pairs at 2.59 Å and 1/3 of the Fe3–Fe3 pairs at 2.59 Å", "energy_meV_per_magnetic_atom": 204}]}, "structure": {"cell": {"a": 10.67}, "sites": [["Cr", "8c", 0.25, 0.25, 0.25], ["Fe", "4a", 0, 0, 0], ["Fe", "32f", 0.3834, 0.3834, 0.3834], ["Fe", "48h", 0, 0.1714, 0.1714], ["B", "24e", 0.2741, 0, 0]], "relaxed_in": "r²SCAN", "starting_structure": "a calculated one from the Alexandria database"}, "ground_state": {"method": "r²SCAN", "program": "dft", "energy_above_hull_meV_per_atom": 39}, "notes_on_the_results": {"notes": ["By their coarse meshes of k-points, the list's energies can be several meV off.", "The polarisation is averaged over about 0.1 eV, and is negative since it favours the minority spin.", "Spins are parallel out to 2.37 Å, and opposed in all of the Cr–Fe2 pairs at 2.47 Å and in none of the Fe2–Fe2 pairs at 2.49 Å.", "This is the lowest state found from 84 collinear starts. The list's distances and energies, per Cr or Fe atom, are from rougher runs with fewer k-points, on the structure relaxed from parallel spins. Some spins of a parallel start turned over by themselves, so there is no relaxed parallel state to compare with. One of the rougher runs did end with its spins parallel on Cr, Fe1, Fe2 and Fe3 with the smaller Fe2 opposed, at +184 on the list's scale. The list leaves out further states, from +132 up."]}}